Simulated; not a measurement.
{"formula": "Na2Sn(OH)6", "space_group": "R-3", "property": "Seebeck coefficient against doping and temperature", "of": {"carriers": "holes"}, "method": {"name": "Boltzmann equation at a constant relaxation time, on r²SCAN's bands with spin–orbit coupling and without rVV10", "program": "The DFT code and BoltzTraP2 26.3.1", "known_error": "In our only tests with gaps over 1 eV in r²SCAN, on three oxides and TiCoSb, whose gaps reach 2.2 eV, it fell short of all 14 measured coefficients, typically by a third."}, "notes": ["BoltzTraP2 interpolated the bands from 116 k-points that symmetry leaves distinct, and misses further points near the edges by about 2 meV.", "Each mass is that of one parabolic band with as many holes and the same conductivity or Seebeck coefficient.", "The values without an axis are for grains of all orientations side by side.", "While one sign of carrier conducts, the coefficient depends on how the relaxation time changes with energy, and not on its length. The second set of values has scattering in proportion to the density of states, which in doped crystals missed measurements by more, nearly always falling short, and sometimes had the wrong sign.", "Doping only moves the Fermi level in the static crystal's bands, which is crude at 10²¹ per cm³. Phonon drag and polarons are left out, and whether the crystal can be so doped or so heated isn't calculated.", "The remaining notes are on the crystal's structure and ground state.", "A real form can lie above another if it is made at high pressure or temperature. DFT can also misrank two forms, as r²SCAN puts rutile above anatase, and hcp Co above bcc.", "The gap in r²SCAN+rVV10 is typically 20 to 30% too narrow, by our tests."], "caution": "Some of these results are doubtful; see the notes after them.", "structure": {"cell": {"a": 5.875, "c": 13.922}, "sites": [["Na", "6c", 0, 0, 0.333], ["Sn", "3a", 0, 0, 0], ["O", "18f", 0.0373, 0.3724, 0.7479], ["H", "18f", 0.0937, 0.7057, 0.519]], "relaxed_in": "r²SCAN+rVV10", "starting_structure": "a calculated one from the Materials Project"}, "values": {"net_doping_per_cm3": [1e+18, 1e+19, 1e+20, 1e+21], "seebeck_coefficient_microvolt_per_K": {"300 K": [804, 606, 407, 205], "600 K": [833, 634, 436, 234], "900 K": [863, 665, 466, 267]}, "seebeck_coefficient_with_scattering_by_density_of_states_microvolt_per_K": {"300 K": [809, 610, 412, 212], "600 K": [845, 646, 448, 248], "900 K": [873, 675, 476, 277]}, "seebeck_coefficient_by_axis_microvolt_per_K": {"a": {"300 K": [804, 606, 407, 205], "600 K": [831, 632, 434, 232], "900 K": [858, 660, 461, 261]}, "c": {"300 K": [805, 606, 408, 206], "600 K": [838, 640, 441, 241], "900 K": [878, 680, 481, 283]}}, "conductivity_over_relaxation_time_1e18_per_ohm_m_s": {"300 K": [0.0034, 0.034, 0.34, 3.3], "600 K": [0.0025, 0.025, 0.24, 2.3], "900 K": [0.0019, 0.019, 0.19, 1.9]}, "conductivity_over_relaxation_time_by_axis_1e18_per_ohm_m_s": {"a": {"300 K": [0.0039, 0.039, 0.38, 3.7], "600 K": [0.0027, 0.027, 0.27, 2.6], "900 K": [0.0021, 0.021, 0.21, 2.0]}, "c": {"300 K": [0.0026, 0.026, 0.25, 2.4], "600 K": [0.0019, 0.019, 0.19, 1.8], "900 K": [0.0015, 0.015, 0.15, 1.5]}}, "fermi_level_below_the_valence_band_top_eV": {"300 K": [-0.2, -0.14, -0.08, -0.01], "600 K": [-0.43, -0.31, -0.19, -0.07], "900 K": [-0.67, -0.5, -0.32, -0.13]}, "conductivity_mass_in_electron_masses": {"300 K": [8.2, 8.2, 8.3, 8.6], "600 K": [11, 11, 12, 12], "900 K": [14, 14, 15, 15]}, "seebeck_mass_in_electron_masses": {"300 K": [11, 11, 11, 10], "600 K": [6.9, 6.9, 6.9, 6.4], "900 K": [5.8, 5.8, 5.8, 5.6]}, "highest_power_factor_over_relaxation_time_1e10_W_per_m_K2_s": {"300 K": 14, "600 K": 13, "900 K": 13}, "doping_at_that_power_factor_per_cm3": {"300 K": 1e+21, "600 K": 1e+21, "900 K": 1e+21}, "seebeck_coefficient_at_that_power_factor_microvolt_per_K": {"300 K": 205, "600 K": 234, "900 K": 267}, "gap_of_these_bands_eV": 4.25}, "ground_state": {"method": "r²SCAN+rVV10", "program": "dft", "energy_above_hull_meV_per_atom": 8, "magnetic_order": "none"}, "notes_on_the_results": {"notes": ["The holes are so heavy that they may hop rather than move in bands, which the calculation assumes.", "The bands have a gap of 4.25 eV, against a gap of 4.25 eV without spin–orbit coupling.", "Within 0.3 eV of their top, the valence bands have maxima at the zone-boundary point k = (0, 0.5, 1) (one valley), at Γ (one valley, 0.21 eV lower) and at a point near k = (0.17, 0.18, 0.88) (6 valleys, 0.24 eV lower). Here k is in the reciprocal axes of the conventional cell. Valleys with a barrier of under 15 meV between them count as one.", "The highest power factor is sought among the dopings of 10¹⁷ to 10²¹ per cm³ that give the coefficient the carriers' own sign, and leave the Fermi level within 0.5 eV of the gap. At 300, 600 and 900 K it is still rising at one of those limits.", "The remaining notes are on the crystal's structure and ground state.", "The crystal's relaxation moved far from the starting structure.", "The crystal lies 8 meV per atom above another structure of this formula, one from OQMD in space group P-3."]}, "run_times": {"this_property": ["r²SCAN single point, 2 runs (15 atoms): 5 s (4×4×4 k-mesh) and 10 s (7×7×7 k-mesh) on 4 vCPUs (AMD EPYC).", "r²SCAN single point with band energies, 2 runs (15 atoms, 4×4×4 k-mesh): 6 s (bands at 25 k-points) and 9 s (bands at 81 k-points) on 4 vCPUs (AMD EPYC).", "r²SCAN+SOC single point with band energies, 3 runs (15 atoms, 4×4×4 k-mesh): from 3 s (bands at 28 k-points) to 10 s (bands at 68 k-points) on 16 vCPUs, summing to 18 s.", "BoltzTraP2, band interpolation and Boltzmann transport (15 atoms, 9 bands, 116 irreducible k-points): 7 s on 4 vCPUs (AMD EPYC).", "BoltzTraP2, band interpolation and search for valleys (15 atoms, 9 bands, 116 irreducible k-points): 4 s on 4 vCPUs (AMD EPYC).", "Together these used 7.5 vCPU-minutes."]}}